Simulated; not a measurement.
{"material": "amorphous Ge₂₂In₁₃Se₆₅", "nominal_atomic_percent": {"Ge": 22.0, "In": 13.0, "Se": 65.0}, "how_its_cells_were_made": "A learned potential (a NEP) cooled 6 melts of about 100 atoms (starting temperature 1200 K) at 0.7 K/ps, under 0.3 GPa, and another, PET-MAD, annealed them. VASP, in r²SCAN+rVV10 without spin, then relaxed each glass's atoms and volume at 0 K. The melts were cooled under a load, which was chosen to bring six trial glasses near their measured densities. So fast a quench leaves more disorder than a real glass has, and the composition may really crystallise or unmix.", "cell": "Number 5 of 6. One cell's values scatter about the glass's.", "atoms_in_the_cell": {"Ge": 22, "In": 14, "Se": 66}, "structure": {"method": "A learned potential's quench, last relaxed in r²SCAN+rVV10 by our DFT code.", "cubic_cell_side_angstrom": 14.327, "positions_angstrom": {"Ge": [[6.45, 0.75, 1.59], [9.47, 6.12, 6.08], [4.54, 8.05, 0.67], [3.53, 8.3, 5.5], [10.62, 11.64, 12.14], [6.77, 1.54, 9.91], [0.46, 3.01, 8.16], [10.63, 12.95, 5.12], [10.4, 5.53, 2.62], [11.42, 9.33, 12.76], [3.73, 1.67, 13.83], [13.35, 8.9, 8.63], [0.73, 3.5, 4.47], [3.15, 5.0, 6.69], [8.56, 3.18, 2.32], [3.63, 11.98, 5.12], [1.49, 0.3, 2.48], [6.86, 13.38, 6.13], [0.31, 2.58, 11.95], [6.29, 7.38, 7.48], [7.92, 3.38, 12.66], [12.68, 10.28, 5.2]], "In": [[9.99, 1.01, 10.91], [10.81, 11.3, 2.01], [9.94, 8.02, 9.54], [12.79, 3.44, 1.54], [5.29, 8.6, 11.21], [0.87, 7.89, 11.16], [8.05, 10.15, 14.11], [5.33, 12.08, 9.11], [14.24, 12.91, 9.48], [13.77, 13.93, 13.76], [3.52, 0.65, 7.61], [3.07, 5.37, 12.97], [8.87, 3.87, 8.78], [0.66, 7.97, 0.45]], "Se": [[10.37, 9.05, 0.62], [2.49, 14.0, 4.57], [8.29, 11.43, 11.89], [3.46, 3.01, 11.92], [11.34, 12.81, 14.09], [3.19, 12.23, 7.47], [4.69, 13.46, 1.56], [2.39, 10.08, 4.41], [0.95, 9.99, 9.44], [8.57, 3.99, 6.07], [11.77, 13.46, 3.15], [8.7, 1.14, 8.52], [5.89, 11.9, 4.5], [10.75, 3.23, 3.44], [11.39, 13.2, 10.53], [0.96, 0.09, 11.75], [0.97, 0.8, 7.52], [2.59, 3.96, 8.75], [5.75, 2.62, 0.3], [4.23, 13.69, 13.59], [8.7, 14.24, 4.89], [8.08, 11.74, 1.85], [9.3, 2.28, 0.27], [4.72, 0.28, 9.99], [5.15, 7.22, 4.09], [3.4, 6.86, 10.82], [6.41, 3.85, 9.81], [13.29, 8.31, 6.3], [5.62, 8.96, 2.58], [14.02, 1.45, 3.68], [8.52, 14.11, 0.92], [13.16, 2.99, 9.82], [1.79, 6.86, 6.22], [8.09, 8.06, 6.11], [13.5, 6.75, 9.57], [11.06, 6.87, 4.43], [4.08, 5.79, 0.99], [5.52, 5.27, 6.6], [8.03, 5.49, 2.31], [4.5, 10.99, 11.22], [7.22, 7.42, 9.71], [5.7, 1.13, 6.36], [0.51, 5.93, 13.15], [11.3, 10.11, 8.96], [10.31, 10.57, 5.02], [12.68, 1.99, 13.69], [7.59, 12.07, 7.96], [6.5, 8.05, 13.52], [13.78, 9.62, 13.0], [4.65, 9.06, 7.51], [13.41, 10.22, 2.89], [13.75, 4.18, 6.34], [10.37, 7.37, 11.99], [7.58, 0.89, 12.07], [12.0, 13.35, 7.01], [10.65, 5.9, 8.16], [6.84, 2.11, 3.55], [13.81, 12.21, 6.04], [2.13, 2.2, 1.19], [10.16, 3.59, 11.24], [0.35, 4.92, 2.64], [11.5, 5.57, 0.6], [2.8, 9.41, 14.2], [0.76, 12.77, 1.33], [3.06, 3.36, 4.94], [13.91, 7.84, 2.78]]}}, "density": {"method": "The volume that VASP's r²SCAN+rVV10 gave after the learned potential's quench.", "known_error": "It was about 4% under the measured density in 32 chalcogenide glasses and films.", "g_per_cm3": 4.75}, "thermal_conductivity": {"method": "Calculated by the harmonic theory of Allen and Feldman, in r²SCAN+rVV10 without spin, by our plane-wave PAW DFT code. That relaxed the cell's atoms again at its volume, to 0.003 eV/Å, and found its force constants by perturbation theory, at 300 eV and Γ. They were interpolated to 4×4×4 wavevectors, with the long-ranged forces of the Born charges. A mode's diffusivity sums its couplings to the others by the heat flux, and we gave that sum's delta function a Gaussian's standard deviation of 0.4 meV, which is four spacings of the lower half of the modes. The modes have Bose–Einstein statistics, and the structure is frozen at every temperature. Anharmonicity, the long free paths of sound waves, any electrons' heat and a film's interfaces are left out.", "known_error": "It usually reads low, and it failed its check on changes. For about 35 chalcogenide glasses and films at room temperature, it gave a median of about 0.75 of the measured value, and 0.6 to 1.15 for eight in ten. Most bulk selenides read about 0.7, as did Ge₂Sb₂Te₅, the best-measured film, while one laboratory's films and two Te-rich glasses mostly read high. It followed the changes among bulk Ge–Ga–Se glasses, but among like tellurides it did worse than assuming none. Other temperatures are unchecked, and many such glasses soften or crystallise below 600 K.", "at_300_k_w_per_m_k": 0.164, "along_x_y_and_z_at_300_k_w_per_m_k": [0.157, 0.148, 0.187], "by_temperature_w_per_m_k": {"100 K": 0.145, "150 K": 0.156, "200 K": 0.16, "250 K": 0.163, "300 K": 0.164, "400 K": 0.165, "500 K": 0.166, "600 K": 0.166}}, "dielectric_response": {"method": "Perturbation theory in r²SCAN+rVV10 by our DFT code, on one shifted k-point, with the ions' part from the harmonic modes at Γ. One soft mode can dominate that part in a cell.", "known_error": "These weren't checked against measurements, and defect levels in a quenched cell's gap can inflate them. In 99 chalcogenide cells the electronic constant was a median 6% above that of a method in VASP, and the static one 9%. In this cell, the program warned that the k-points may be too few for this response.", "electronic_dielectric_constant": 7.41, "static_dielectric_constant": 13.1, "mean_born_charges_e": {"Ge": 2.5, "In": 2.86, "Se": -1.44}}, "run_times": ["r²SCAN+rVV10 relaxation, perturbation theory with a field and Allen–Feldman sums in our DFT code (102 atoms): 1,165 s on 16 vCPUs (AMD EPYC)."]}